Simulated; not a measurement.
{"formula": "C5H9Br3O2", "space_group": "P2_1/m", "property": "electric field gradients and quadrupole couplings", "method": {"name": "r²SCAN+rVV10", "program": "dft", "known_error": "In our tests on 74 crystals, 83 quadrupole couplings of various elements lay typically 10% from the measured ones, and within 25% four times in five, though small ones can be far off."}, "notes": ["The gradients are for atoms at rest. Vzz is the tensor's principal value of largest size. A coupling is the size of eQVzz/h, for the isotope's tabulated quadrupole moment Q (Stone, IAEA, INDC(NDS)-0833, 2021). A site's number counts its element's sites in the structure's order.", "Our tests had no ²H. Where water or a CH₃, NH₃ or NH₄ group turns, a measured coupling is an average, and can be far smaller.", "The remaining notes are on the crystal's structure and ground state.", "In a crystal of molecules, the gap in r²SCAN+rVV10 was typically 35 to 45% narrower than by G₀W₀ in our tests."], "caution": "Some of these results are doubtful; see the notes after them.", "structure": {"cell": {"a": 4.064, "b": 18.967, "c": 5.933, "beta": 106.84}, "sites": [["C", "2e", 0.0323, 0.25, 0.3684], ["C", "4f", 0.3461, 0.5202, 0.7674], ["C", "4f", 0.4949, 0.5724, 0.9631], ["H", "2e", 0.7619, 0.25, 0.3601], ["H", "4f", 0.0729, 0.5111, 0.7494], ["H", "4f", 0.235, 0.0834, 0.0238], ["H", "4f", 0.3512, 0.6218, 0.9324], ["H", "4f", 0.3733, 0.5397, 0.6005], ["O", "4f", 0.4734, 0.5454, 0.1836], ["Br", "2e", 0.058, 0.25, 0.0469], ["Br", "4f", 0.2388, 0.1654, 0.5334]], "relaxed_in": "r²SCAN+rVV10", "starting_structure": "a measured one from the Crystallography Open Database"}, "values": {"sites": {"C1": {"Vzz_1e21_V_per_m2": -3.75, "asymmetry": 0.1}, "C2": {"Vzz_1e21_V_per_m2": 3.88, "asymmetry": 0.17}, "C3": {"Vzz_1e21_V_per_m2": 3.85, "asymmetry": 0.15}, "H1": {"Vzz_1e21_V_per_m2": 2.72, "asymmetry": 0.0, "isotope": "2H", "quadrupole_coupling_size_MHz": 0.188, "highest_NQR_line_MHz": 0.141}, "H2": {"Vzz_1e21_V_per_m2": 2.58, "asymmetry": 0.07, "isotope": "2H", "quadrupole_coupling_size_MHz": 0.178, "highest_NQR_line_MHz": 0.137}, "H3": {"Vzz_1e21_V_per_m2": 2.61, "asymmetry": 0.07, "isotope": "2H", "quadrupole_coupling_size_MHz": 0.18, "highest_NQR_line_MHz": 0.138}, "H4": {"Vzz_1e21_V_per_m2": 2.72, "asymmetry": 0.07, "isotope": "2H", "quadrupole_coupling_size_MHz": 0.188, "highest_NQR_line_MHz": 0.144}, "H5": {"Vzz_1e21_V_per_m2": 2.68, "asymmetry": 0.07, "isotope": "2H", "quadrupole_coupling_size_MHz": 0.185, "highest_NQR_line_MHz": 0.142}, "O": {"Vzz_1e21_V_per_m2": -18.4, "asymmetry": 0.85, "isotope": "17O", "quadrupole_coupling_size_MHz": 11.4, "highest_NQR_line_MHz": 3.09}, "Br1": {"Vzz_1e21_V_per_m2": 80.6, "asymmetry": 0.02, "Vzz_axis": "along c (towards a neighbouring C)", "isotope": "79Br", "quadrupole_coupling_size_MHz": 602, "highest_NQR_line_MHz": 301}, "Br2": {"Vzz_1e21_V_per_m2": 82.2, "asymmetry": 0.01, "Vzz_axis": "towards a neighbouring C", "isotope": "79Br", "quadrupole_coupling_size_MHz": 614, "highest_NQR_line_MHz": 307}}}, "ground_state": {"method": "r²SCAN+rVV10", "program": "dft", "energy_above_hull_meV_per_atom": 257, "magnetic_order": "none"}, "notes_on_the_results": {"notes": ["By Löwdin's projections, Br1's p orbital along the axis of Vzz holds 1.17 electrons, and the two across it 1.94 each on average; Br2's p orbital along the axis of Vzz holds 1.14 electrons, and the two across it 1.94 each on average. These counts move charge from anions to cations, so they compare only between sites with like neighbours, and to about 0.03 electron. In our tests such counts followed large changes of a gradient, but not always those of about 10%.", "Where the asymmetry is near 1, Vzz's sign and axis say little.", "The remaining notes are on the crystal's structure and ground state.", "Its volume ends 7% smaller than in the measured structure from which it began. The calculation leaves out thermal and zero-point expansion."]}, "run_times": {"this_property": ["r²SCAN+rVV10 single point with electric field gradients (38 atoms, 108 k-points): 18 s on 16 vCPUs (Intel Xeon).", "r²SCAN+rVV10 single point (38 atoms, 108 k-points): 27 s on 16 vCPUs (Intel Xeon).", "Together these used 12 vCPU-minutes."]}}